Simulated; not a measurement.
{"formula": "Cd2MnTe3", "space_group": "P3m1", "property": "relaxed structure and formation energy", "method": {"name": "r²SCAN+rVV10", "program": "dft"}, "notes": ["A learned potential took the relaxation's first steps, and DFT finished it. No distortion of lower symmetry was looked for, except any that an order of spins or orbitals brings, so the crystal may be unstable against one.", "The values with spin–orbit coupling rest on a further run, with no atom moved and the spins started along c. All the others leave it out.", "The hull is built from a list of measured and predicted phases of these elements, in the same method. Most of those were relaxed by a learned potential and then loosely by DFT, which in a few left the potential's cell as it was.", "In our tests the cohesive energies of 22 transition metals missed by 0.4 eV per atom on average, and a compound carries its elements' errors in proportion.", "A label such as Cd1 counts that element's sites, in the structure's order.", "The formation energy is relative to hcp Cd, antiferromagnetic δ-Mn (lower in r²SCAN+rVV10 than its usual form) and trigonal Te.", "Our list of phases has no other structure of this formula, so none was compared.", "The relaxed crystal is itself among the listed phases, one from the Materials Project.", "A non-collinear magnetic order, of which none was calculated, may be lower.", "Its gap is called direct or indirect in the zone of the magnetic cell, which is twice as large as the crystal's primitive cell and folds its bands.", "Without a U, the gap in r²SCAN+rVV10 of a compound with moments on an open d shell can be several times too narrow.", "With spin–orbit coupling a gap in r²SCAN+rVV10 is usually too narrow, so it needn't be nearer the real one than the gap without.", "r²SCAN+rVV10 can choose the wrong magnetic order, or give one to a crystal that really has none."], "caution": "Some of these results are doubtful; see the notes after them.", "structure": {"cell": {"a": 4.556, "c": 11.136}, "sites": [["Cd", "1a", 0, 0, 0], ["Cd", "1b", "1/3", "2/3", 0.3413], ["Mn", "1c", "2/3", "1/3", 0.6662], ["Te", "1a", 0, 0, 0.2528], ["Te", "1b", "1/3", "2/3", 0.595], ["Te", "1c", "2/3", "1/3", 0.9106]], "relaxed_in": "r²SCAN+rVV10", "before_relaxation": {"source": "a calculated one from the Materials Project", "space_group": "P3m1", "cell": {"a": 4.603, "c": 11.187}, "sites": [["Cd", "1a", 0, 0, 0], ["Cd", "1b", "1/3", "2/3", 0.3408], ["Mn", "1c", "2/3", "1/3", 0.6672], ["Te", "1a", 0, 0, 0.2535], ["Te", "1b", "1/3", "2/3", 0.5952], ["Te", "1c", "2/3", "1/3", 0.9121]]}}, "values": {"formation_energy_eV_per_atom": -0.519, "energy_above_hull_meV_per_atom": 15, "cohesive_energy_eV_per_atom": 2.79, "band_gap_eV": 1.57, "gap_is_direct": true, "least_direct_gap_eV": 1.57, "density_g_per_cm3": 5.5, "volume_Å3_per_atom": 33.37, "magnetic_order": "antiferromagnetic", "kind_of_order_is_decided_in_this_method": true, "net_moment_μB_per_formula_unit": 0.0, "formation_energy_with_spin_orbit_eV_per_atom": -0.51, "band_gap_with_spin_orbit_eV": 1.38, "dimensions_of_bonding": 3, "is_polar": true, "nearest_neighbours_Å": {"Mn–Te": 2.72, "Cd–Te": 2.81}, "neighbours": {"Cd1": "4 Te (3 at 2.81 and 1 at 2.82 Å) [CdTe₄ tetrahedron]", "Cd2": "4 Te (3 at 2.81 and 1 at 2.83 Å) [CdTe₄ tetrahedron]", "Mn": "4 Te (1 at 2.72 and 3 at 2.75 Å) [MnTe₄ tetrahedron]", "Te1": "4 Cd (3 at 2.81 and 1 at 2.82 Å)", "Te2": "3 Mn at 2.75 Å and 1 Cd at 2.83 Å", "Te3": "1 Mn at 2.72 Å and 3 Cd at 2.81 Å"}, "lowest_mixture_of_other_formulas": [{"formula": "CdTe", "space_group": "F-43m", "share_of_atoms": 0.667, "formation_energy_eV_per_atom": -0.517, "structure_is_from": "the Materials Project"}, {"formula": "MnTe", "space_group": "P4/nmm", "share_of_atoms": 0.333, "formation_energy_eV_per_atom": -0.568, "structure_is_from": "our own calculations"}], "energy_above_that_mixture_meV_per_atom": 15}, "notes_on_the_results": {"notes": ["Through its 4 Te, each Cd shares corners with 9 Cd (Cd–Te–Cd 108 to 111°) and 3 Mn. Through its 4 Te, Mn shares corners with 6 Cd and 6 Mn (Mn–Te–Mn 112°).", "The MnTe in the mixture lies 12 meV per atom below its usual form, which is in space group P6_3/mmc (COD 1537607).", "In its magnetic order, a distortion strains the crystal by up to 0.2%, which is averaged out in the structure that is given."], "on_the_method": {"known_error": "On compounds with a large volume per atom in our tests, it missed measured formation enthalpies by 0.06 eV per atom and volumes by 1.7% on average. Its competing phases and elements may have used any of our builds. Put on one zero, their energies agreed within 0.13 meV per atom in nine of ten, but about one magnetic run in fifty ended in another state."}}, "run_times": {"relaxation_and_ground_state": ["r²SCAN+rVV10 single point, 8 runs (spin-polarised): from 7 s (6 atoms, 36 k-points, light settings) to 43 s (6 atoms, 243 k-points) on 4 vCPUs, summing to 3.1 min.", "r²SCAN+rVV10 single point (12 atoms, 96 k-points, spin-polarised): 3 s on one H100 GPU.", "r²SCAN+rVV10 relaxation (6 atoms, 144 k-points, spin-polarised, 5 steps): 18 s on 4 vCPUs (AMD EPYC 9R45).", "r²SCAN+rVV10 relaxation (12 atoms, 24 k-points, spin-polarised, 4 steps): 4 s on one H100 GPU.", "r²SCAN+rVV10 single point with band energies, 3 runs (12 atoms, 96 k-points, spin-polarised): from 13 s (bands at 10 k-points) to 43 s (bands at 81 k-points) on 16 vCPUs, summing to 75 s.", "r²SCAN+rVV10 single point with band energies (12 atoms, 96 k-points, bands at 20 k-points, spin-polarised): 4 s on one H100 GPU.", "r²SCAN+rVV10 single point with band energies (12 atoms, 16 k-points, bands at 13 k-points, spin-polarised): 36 s on 4 vCPUs (Intel Xeon 6975P-C).", "r²SCAN+rVV10+SOC single point with band energies, 2 runs (12 atoms, 16 k-points): 2.0 min (bands at 13 k-points) and 9.6 min (with a search for the band edges over many further k-points) on 16 vCPUs.", "Together these used 3.7 vCPU-hours and 11 s of an H100."]}}